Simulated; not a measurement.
{"formula": "BaGe4O9", "space_group": "P321", "property": "electric field gradients and quadrupole couplings", "method": {"name": "r²SCAN", "program": "dft", "known_error": "In our tests on 74 crystals, 83 quadrupole couplings of various elements lay typically 10% from the measured ones, and within 25% four times in five, though small ones can be far off."}, "notes": ["The gradients are for atoms at rest. Vzz is the tensor's principal value of largest size. A coupling is the size of eQVzz/h, for the isotope's tabulated quadrupole moment Q (Stone, IAEA, INDC(NDS)-0833, 2021). A site's number counts its element's sites in the structure's order.", "The remaining notes are on the crystal's structure and ground state.", "The gap in r²SCAN is typically 20 to 30% too narrow, by our tests."], "caution": "Some of these results are doubtful; see the notes after them.", "structure": {"cell": {"a": 11.649, "c": 4.755}, "sites": [["Ba", "3e", 0.332, 0, 0], ["Ge", "1a", 0, 0, 0], ["Ge", "2d", "1/3", "2/3", 0.1011], ["Ge", "3f", 0.821, 0, 0.5], ["Ge", "6g", 0.1498, 0.6625, 0.5916], ["O", "3f", 0.5179, 0, 0.5], ["O", "6g", 0.0636, 0.1519, 0.2352], ["O", "6g", 0.1115, 0.7868, 0.6916], ["O", "6g", 0.182, 0.5885, 0.8753], ["O", "6g", 0.2501, 0.5137, 0.3256]], "relaxed_in": "r²SCAN", "starting_structure": "a calculated one from the Materials Project"}, "values": {"sites": {"Ba": {"Vzz_1e21_V_per_m2": 15.8, "asymmetry": 0.61, "isotope": "137Ba", "quadrupole_coupling_size_MHz": 89.9, "highest_NQR_line_MHz": 47.6}, "Ge1": {"Vzz_1e21_V_per_m2": -1.78, "asymmetry": 0.0, "isotope": "73Ge", "quadrupole_coupling_size_MHz": 8.45, "highest_NQR_line_MHz": 1.41}, "Ge2": {"Vzz_1e21_V_per_m2": -1.25, "asymmetry": 0.0, "isotope": "73Ge", "quadrupole_coupling_size_MHz": 5.94, "highest_NQR_line_MHz": 0.99}, "Ge3": {"Vzz_1e21_V_per_m2": -7.88, "asymmetry": 0.67, "isotope": "73Ge", "quadrupole_coupling_size_MHz": 37.4, "highest_NQR_line_MHz": 5.99}, "Ge4": {"Vzz_1e21_V_per_m2": -8.51, "asymmetry": 0.72, "isotope": "73Ge", "quadrupole_coupling_size_MHz": 40.3, "highest_NQR_line_MHz": 6.43}, "O1": {"Vzz_1e21_V_per_m2": 10.0, "asymmetry": 0.83, "Vzz_axis": "at 28° to its shortest bond (to Ge)", "isotope": "17O", "quadrupole_coupling_size_MHz": 6.21, "highest_NQR_line_MHz": 1.69}, "O2": {"Vzz_1e21_V_per_m2": 10.8, "asymmetry": 0.75, "Vzz_axis": "at 19° to its shortest bond (to Ge)", "isotope": "17O", "quadrupole_coupling_size_MHz": 6.68, "highest_NQR_line_MHz": 1.84}, "O3": {"Vzz_1e21_V_per_m2": 10.9, "asymmetry": 0.8, "Vzz_axis": "at 33° to its shortest bond (to Ge)", "isotope": "17O", "quadrupole_coupling_size_MHz": 6.75, "highest_NQR_line_MHz": 1.85}, "O4": {"Vzz_1e21_V_per_m2": 10.6, "asymmetry": 0.53, "Vzz_axis": "towards a neighbouring Ge", "isotope": "17O", "quadrupole_coupling_size_MHz": 6.53, "highest_NQR_line_MHz": 1.87}, "O5": {"Vzz_1e21_V_per_m2": 10.2, "asymmetry": 0.62, "Vzz_axis": "at 12° to its shortest bond (to Ge)", "isotope": "17O", "quadrupole_coupling_size_MHz": 6.33, "highest_NQR_line_MHz": 1.78}}}, "ground_state": {"method": "r²SCAN", "program": "dft", "energy_above_hull_meV_per_atom": 0, "magnetic_order": "none"}, "notes_on_the_results": {"notes": ["By Löwdin's projections, O2's p orbital along the axis of Vzz holds 1.50 electrons, and the two across it 1.77 each on average; O3's p orbital along the axis of Vzz holds 1.50 electrons, and the two across it 1.78 each on average; O4's p orbital along the axis of Vzz holds 1.51 electrons, and the two across it 1.77 each on average. These counts move charge from anions to cations, so they compare only between sites with like neighbours, and to about 0.03 electron. In our tests such counts followed large changes of a gradient, but not always those of about 10%.", "Where the asymmetry is near 1, Vzz's sign and axis say little.", "The remaining notes are on the crystal's structure and ground state.", "The crystal's relaxation began in space group P3 with 42 atoms in the primitive cell, and ended within 0.03 Å of the higher symmetry of space group P321."]}, "run_times": {"this_property": ["r²SCAN single point with electric field gradients (42 atoms, 81 k-points): 25 s on 16 vCPUs (AMD EPYC).", "r²SCAN single point (42 atoms, 81 k-points): 39 s on 16 vCPUs (AMD EPYC).", "Together these used 17 vCPU-minutes."]}}